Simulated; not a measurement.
{"formula": "AgIn4SnSe8", "space_group": "R3m", "property": "relaxed structure and formation energy", "method": {"name": "r²SCAN+rVV10", "program": "dft"}, "notes": ["A learned potential took the relaxation's first steps, and DFT finished it. No distortion of lower symmetry was looked for, except any that an order of spins or orbitals brings, so the crystal may be unstable against one.", "The values with spin–orbit coupling rest on a further run, with no atom moved. All the others leave it out.", "The hull is built from a list of measured and predicted phases of these elements, in the same method. Most of those were relaxed by a learned potential and then loosely by DFT, which in a few left the potential's cell as it was.", "In our tests the cohesive energies of 22 transition metals missed by 0.4 eV per atom on average, and a compound carries its elements' errors in proportion.", "The states at the Fermi level are averaged over about 0.1 eV.", "A label such as In1 counts that element's sites, in the structure's order.", "The formation energy is relative to fcc Ag, fcc In, grey Sn and trigonal Se.", "Our list of phases has no other structure of this formula, so none was compared."], "values": {"formation_energy_eV_per_atom": -0.564, "energy_above_hull_meV_per_atom": 26, "cohesive_energy_eV_per_atom": 3.34, "band_gap_eV": 0.0, "states_at_fermi_level_per_eV_per_atom": 0.18, "unenhanced_sommerfeld_coefficient_mJ_per_K2_per_mol_of_atoms": 0.43, "density_g_per_cm3": 5.9, "volume_Å3_per_atom": 26.51, "magnetic_order": "none", "formation_energy_with_spin_orbit_eV_per_atom": -0.561, "band_gap_with_spin_orbit_eV": 0.0, "states_at_fermi_level_with_spin_orbit_per_eV_per_atom": 0.18, "dimensions_of_bonding": 3, "is_polar": true, "nearest_neighbours_Å": {"Ag–Se": 2.6, "In–Se": 2.63, "Sn–Se": 2.73}, "neighbours": {"Ag": "4 Se at 2.60 Å [AgSe₄ tetrahedron]", "In1": "4 Se (3 at 2.63 and 1 at 2.67 Å) [InSe₄ tetrahedron]", "In2": "6 Se (3 at 2.71, 2 at 2.81 and 1 at 2.82 Å) [InSe₆ octahedron, angles 83 to 94°]", "Sn": "6 Se (3 at 2.73 and 3 at 2.85 Å) [SnSe₆ octahedron, angles 83 to 93°]", "Se1": "4 In (1 at 2.67 and 3 at 2.82 Å)", "Se2": "1 Ag at 2.60 Å and 3 In at 2.71 Å", "Se3": "1 Ag at 2.60 Å, 2 In at 2.71 Å and 1 Sn at 2.73 Å", "Se4": "3 In (1 at 2.63 and 2 at 2.81 Å) and 1 Sn at 2.85 Å"}, "shortest_distances_of_other_pairs_Å": {"In–Sn": 3.83, "In–In": 3.88}, "lowest_mixture_of_other_formulas": [{"formula": "AgIn5Se8", "space_group": "F-43m", "share_of_atoms": 0.75, "formation_energy_eV_per_atom": -0.63, "structure_is_by_analogy": true}, {"formula": "SnSe2", "space_group": "P-3m1", "share_of_atoms": 0.107, "formation_energy_eV_per_atom": -0.443, "structure_is_from": "the Materials Project"}, {"formula": "SnSe", "space_group": "Pnma", "share_of_atoms": 0.071, "formation_energy_eV_per_atom": -0.478, "structure_is_from": "the Materials Project"}, {"formula": "AgInSe2", "space_group": "I-42d", "share_of_atoms": 0.071, "formation_energy_eV_per_atom": -0.499, "structure_is_from": "the Materials Project"}], "energy_above_that_mixture_meV_per_atom": 26}, "structure": {"cell": {"a": 8.101, "c": 19.588}, "sites": [["Ag", "3a", 0, 0, 0], ["In", "3a", 0, 0, 0.2476], ["In", "9b", 0.1737, 0.8263, 0.4567], ["Sn", "3a", 0, 0, 0.6312], ["Se", "3a", 0, 0, 0.384], ["Se", "3a", 0, 0, 0.8675], ["Se", "9b", 0.1593, 0.8407, 0.7116], ["Se", "9b", 0.1776, 0.8224, 0.2046]], "relaxed_in": "r²SCAN+rVV10", "before_relaxation": {"source": "a calculated one from the Alexandria database", "space_group": "R3m", "cell": {"a": 8.224, "c": 19.925}, "sites": [["Ag", "3a", 0, 0, 0], ["In", "3a", 0, 0, 0.2489], ["In", "9b", 0.1739, 0.8261, 0.4567], ["Sn", "3a", 0, 0, 0.6309], ["Se", "3a", 0, 0, 0.3855], ["Se", "3a", 0, 0, 0.8672], ["Se", "9b", 0.1585, 0.8415, 0.7113], ["Se", "9b", 0.1784, 0.8216, 0.2046]]}}, "notes_on_the_results": {"notes": ["Through its 4 Se, Ag shares corners with 9 In and 3 Sn. Through its 4 Se, In1 shares corners with 9 In (In–Se–In 120°) and 3 Sn. Through its 6 Se, In2 shares edges with 4 In and 2 Sn, and corners with 3 Ag and 3 In (In–Se–In 120°). Through its 6 Se, Sn shares edges with 6 In, and corners with 3 Ag and 3 In.", "The AgIn₅Se₈ in the mixture lies 6 meV per atom below a measured form, which is in space group P-42m (COD 1509418).", "No lower state came from starting with parallel spins."], "on_the_method": {"known_error": "On compounds with a large volume per atom in our tests, it missed measured formation enthalpies by 0.06 eV per atom and volumes by 1.7% on average. Its competing phases and elements may have used any of our builds. Put on one zero, their energies agreed within 0.13 meV per atom in nine of ten, but about one magnetic run in fifty ended in another state."}}, "run_times": {"relaxation_and_ground_state": ["The learned potential PET-MAD, first guess at the structure, which DFT may not use (14 atoms): 11 s on 4 vCPUs (AMD EPYC).", "r²SCAN+rVV10 single point, 2 runs (14 atoms): 17 s (108 k-points, light settings) and 23 s (3×3×3 k-mesh, spin-polarised) on 4 vCPUs.", "r²SCAN+rVV10 single point, 3 runs (14 atoms): from 11 s (108 k-points, spin-polarised, light settings) to 13 s (6×6×6 k-mesh) on 16 vCPUs (AMD EPYC), summing to 37 s.", "r²SCAN+rVV10 relaxation (14 atoms, 5×5×5 k-mesh, 6 steps): 27 s on 16 vCPUs (AMD EPYC).", "r²SCAN+rVV10 single point with band energies (14 atoms, 5×5×5 k-mesh, bands at 65 k-points): 25 s on 16 vCPUs (AMD EPYC).", "r²SCAN+rVV10 single point with density of states (14 atoms, 4×4×4 k-mesh, 8×8×8 k-mesh for the density of states): 15 s on 16 vCPUs (AMD EPYC).", "r²SCAN+rVV10+SOC single point with density of states (14 atoms, 4×4×4 k-mesh, 8×8×8 k-mesh for the density of states): 57 s on 16 vCPUs (AMD EPYC).", "Together these used 46 vCPU-minutes."]}}